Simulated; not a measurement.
{"formula": "BaSiO3", "space_group": "P2_12_12_1", "property": "point defect", "of": {"defect": "Ba vacancy"}, "method": {"name": "HSE06 supercell at one k-point, with the atoms relaxed from where r²SCAN left them after a search in PBEsol, and corrected for its size, with r²SCAN's changes of energy in a larger supercell of 160 atoms", "program": "VASP 6.6.1, with our DFT code for the band gap and the permittivities, and pydefect 0.10.1 for the correction", "known_error": "This sort of defect wasn't checked systematically, but donors' levels deeper than 0.1 eV were 0.3 eV from measured ones on average, and anion vacancies' 0.5 eV; it binds localised holes less deeply than our study in r²SCAN, by up to 2 eV in the widest gaps; those tests had no larger supercell and no relaxation in the hybrid."}, "notes": ["Charges from +2 to −2 were calculated, in a supercell of 80 atoms whose images lie 10.8 Å apart. There, at one mean-value k-point, away from Γ, VASP relaxed 43 defect structures with PBEsol, and then, with r²SCAN, the best at each charge that the defect held. A relaxation stops, often at its first step in the second functional, once it is predicted to gain under 4 meV more in the first or 8 meV in the second, and that gain is counted. One that runs out of steps may have up to 50 meV left. The size correction (after Kumagai and Oba) uses a static permittivity of 10.3 to 16.2 by axis.", "Only the nearest neighbours are listed, so longer bonds may be left out.", "The remaining notes are on the crystal's structure and ground state.", "A real form can lie above another if it is made at high pressure or temperature. DFT can also misrank two forms, as r²SCAN puts rutile above anatase, and hcp Co above bcc.", "The gap in r²SCAN is typically 20 to 30% too narrow, by our tests."], "caution": "Some of these results are doubtful; see the notes after them.", "values": {"host_band_gap_eV": 6.39, "stable_charges": [0, -1, -2], "further_charges_may_be_stable": true, "transition_levels": [{"charges": "0/-1", "above_valence_band_eV": 1.04, "below_conduction_band_eV": 5.35}, {"charges": "-1/-2", "above_valence_band_eV": 1.04, "below_conduction_band_eV": 5.35}], "capture_of_a_carrier": {"charge_before": -1, "captures": "electron", "zero_phonon_line_eV": 5.35, "relaxation_energy_eV": 1.51, "mean_phonon_energy_meV": 75, "huang_rhys_factor": null, "classical_barrier_to_nonradiative_capture_eV": 2.45, "emission_peak_if_radiative_eV": 3.84, "emission_width_at_300_K_eV": 0.83}}, "structure": {"cell": {"a": 4.589, "b": 5.618, "c": 12.475}, "sites": [["Ba", "4a", 0.229, 0.1867, 0.1426], ["Si", "4a", 0.1759, 0.8004, 0.9266], ["O", "4a", 0.1771, 0.2794, 0.5434], ["O", "4a", 0.2408, 0.0762, 0.904], ["O", "4a", 0.2436, 0.6141, 0.8329]], "relaxed_in": "r²SCAN", "starting_structure": "a calculated one from the Materials Project"}, "ground_state": {"method": "r²SCAN", "program": "our DFT code", "energy_above_hull_meV_per_atom": 15, "magnetic_order": "none"}, "notes_on_the_results": {"notes": ["VASP then relaxed the perfect cell and four of the defect's structures in HSE06, on the same lattice. The perfect cell's atoms moved by up to 0.02 Å, which gained 0.02 eV, and the defect's structures were given the same moves beforehand. The valence-band top is the perfect cell's highest level, moved by r²SCAN's step from its k-point to the true top. The gap of 6.39 eV is HSE06's by our DFT code on r²SCAN's structure, plus the 0.01 eV by which relaxing widened it at the cell's k-point.", "With r²SCAN, VASP also relaxed the states that are stable or nearly so in a larger supercell, of 160 atoms whose images lie 14.5 Å apart, and corrected them likewise. That changed their energies by −0.01 eV at 0, +0.06 eV at −1 and +0.09 eV at −2. HSE06 wasn't run in that cell, and its energies at those charges are given the same changes.", "As the Fermi level rises through the gap, the defect's charge goes from 0 to −1, then −2. (0/−1) lies 1.04 eV above the valence-band top and 5.35 eV below the conduction-band bottom. (−1/−2) lies 1.04 eV above the valence-band top and 5.35 eV below the conduction-band bottom. No positive state was found to be stable in the gap.", "Counting from the valence-band top, the study from r²SCAN's energies, in HSE06's gap of 6.38 eV on r²SCAN's structure, has (0/−1) not settled; (−1/−2) at 1.95 eV. That study's energy at a charge of −1 isn't plain r²SCAN's, whose self-interaction tends to spread a carrier. The trapped hole's energy is taken from its orbital, as calculated in the same structure without that carrier.", "At a charge of −2, its 7 nearest O (at first 2.61 to 3.03 Å away) move by up to 0.5 Å outwards and 0.2 Å inwards. At a charge of −1, with one unpaired electron and 80% of the atoms' spin on one O, its 7 nearest O (at first 2.61 to 3.03 Å away) move by up to 0.5 Å outwards. At a charge of 0, one O atom nearby moves 1.6 Å towards the site, and then has 1 Si at 1.57 Å, while one other O atom moves 1.5 Å, and two O have formed a bond of 1.46 Å.", "At a charge of −1 the run of a structure that isn't among the stable ones in r²SCAN didn't finish soundly, and is left out.", "The defect's own relaxation in HSE06 gained 0.07 eV at 0, 0.02 eV at −1 and 0.03 eV at −2. With self-interaction taken out, the study in r²SCAN traps a hole 1.95 eV from the valence-band top, at a charge of −1. Methods can differ by half an eV or more on such a carrier, even on one structure.", "At a charge of −1 the defect can capture an electron from the conduction-band bottom, which frees 5.35 eV. The atoms then move, by 8.2 amu^½ Å in mass-weighted distance, and give 1.51 eV to phonons, so the emission peaks at 3.84 eV. Of that relaxation, 0.41 eV is the correction for the cell's size, mostly for the ions' polarisation beyond it. The motion and its forces are only those within the cell. By the forces that set off that motion, the phonons' mean energy is 75 meV, and so the Huang–Rhys factor is 20. That makes the band 0.79 eV wide at half its height in the cold, and 0.83 eV at 300 K. The two states' parabolas cross 2.4 eV up, which is the classical barrier to capture without light. Any error in HSE06's gap passes into these energies. Stiff modes rule the phonons' mean energy, and far softer ones the atoms' motion, so that Huang–Rhys factor can't be trusted. In our one test, HSE06 put the emission of C in GaN 0.6 eV too low.", "At a charge of +2 and 0 at least one starting structure didn't settle, or rearranged the whole cell, and is left out. At a charge of 0 or above, the vacancy's holes can bond the anions around it in many ways. So further starting structures brought those anions together, or moved one towards the empty site. The most promising new structures, if any, were also relaxed in r²SCAN, and count where it finds them clearly lower. A still lower one isn't ruled out.", "The charge −1 is stable by only 0.01 eV, which is within this method's error, so it may not be stable at all. HSE06 often makes so wide a gap too narrow, by a few tenths of an eV or, in the widest, by over 2 eV, so levels may lie further from one edge or both than is given, and one just inside the true gap may be missed.", "The remaining notes are on the crystal's structure and ground state.", "The crystal lies 15 meV per atom above another structure of this formula, one from the Materials Project in space group C2/c."]}, "run_times": {"this_property": ["Our DFT code, r²SCAN single point (20 atoms, 32 k-points): 8 s on 4 vCPUs (AMD EPYC 9R45).", "Our DFT code, HSE06 single point with band energies (20 atoms, 18 k-points, bands at 7 k-points): 71 s on 16 vCPUs (AMD EPYC 9R45).", "Our DFT code, r²SCAN single point with band energies (20 atoms, 64 k-points, bands at 4 k-points): 16 s on 4 vCPUs (Intel Xeon 6975P-C).", "Our DFT code, r²SCAN DFPT Γ-point phonons, permittivity and Born charges with their ground state (20 atoms, 32 k-points, further k-points of its own for the field's response): 47 s on 16 vCPUs (AMD EPYC).", "pydefect, finite-size charge corrections, 46 runs: 2 to 5 s each on 4 vCPUs, summing to 1.9 min.", "Its runs, timed or not, include those on the perfect crystal, and the semilocal search for the defect's structures."]}}